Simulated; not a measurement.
{"formula": "C7H8N2OS2", "space_group": "P-1", "property": "effective masses", "method": {"name": "r²SCAN+rVV10 without spin–orbit coupling or phonons, as the bare bands' conductivity masses, averaged over each edge's carriers at 300 K", "program": "The DFT code and BoltzTraP2 26.3.1"}, "notes": ["A carrier's mass is the harmonic mean over directions.", "The distance to the next band is the least at one k-point, among the states within 0.1 eV of the edge.", "Values are capped at 50 mₑ. A heavier mass is only rough, and the interpolation's noise can make it far too light.", "Coordinates of k are in the reciprocal axes of the conventional cell."], "caution": "Some of these results are doubtful; see the notes after them.", "structure": {"cell": {"a": 3.88, "b": 8.757, "c": 12.716, "alpha": 94.96, "beta": 92.26, "gamma": 98.97}, "sites": [["C", "2i", 0.0375, 0.4713, 0.1465], ["C", "2i", 0.1753, 0.8152, 0.5297], ["C", "2i", 0.2477, 0.1863, 0.1167], ["C", "2i", 0.3008, 0.6802, 0.505], ["C", "2i", 0.3116, 0.8176, 0.3646], ["C", "2i", 0.3498, 0.8792, 0.2654], ["C", "2i", 0.3888, 0.6809, 0.398], ["H", "2i", 0.0523, 0.4479, 0.7945], ["H", "2i", 0.0745, 0.8653, 0.6002], ["H", "2i", 0.1655, 0.5674, 0.9159], ["H", "2i", 0.2732, 0.5274, 0.1128], ["H", "2i", 0.3263, 0.5923, 0.5576], ["H", "2i", 0.4017, 0.9741, 0.0927], ["H", "2i", 0.4543, 0.8069, 0.2041], ["H", "2i", 0.4979, 0.5939, 0.3504], ["O", "2i", 0.1801, 0.8994, 0.4453], ["N", "2i", 0.2669, 0.0126, 0.2475], ["N", "2i", 0.3153, 0.0509, 0.1477], ["S", "2i", 0.1216, 0.3111, 0.2178], ["S", "2i", 0.2867, 0.2245, 0.991]], "relaxed_in": "r²SCAN+rVV10", "starting_structure": "a measured one from the Crystallography Open Database"}, "values": {"electron_mass_mₑ": 1.7, "electron_masses_by_direction_mₑ": {"at 17° from c": 0.88, "at 31° from [1−10]": 3.2, "at 23° from [110]": 3.3}, "electron_density_of_states_mass_mₑ": 1.9, "effective_density_of_conduction_states_at_300_K_per_cm3": 6.5e+19, "conduction_bottom_at": "zone-boundary point k = (−0.5, 0.5, 0.5)", "distance_to_the_next_conduction_band_eV": 0.24, "hole_mass_mₑ": 4.0, "hole_masses_by_direction_mₑ": {"along a": 1.5, "at 16° from c": 17, "at 16° from the normal to the ac plane": "over 50"}, "hole_density_of_states_mass_mₑ": 5.7, "effective_density_of_valence_states_at_300_K_per_cm3": 3.4e+20, "valence_top_at": "near k = (0, 0.26, −0.44)", "distance_to_the_next_valence_band_eV": 0.04}, "ground_state": {"method": "r²SCAN+rVV10", "program": "dft", "energy_above_hull_meV_per_atom": 300, "magnetic_order": "none"}, "notes_on_the_results": {"notes": ["Holes, whose edge lies at a point near k = (0, 0.26, −0.44): 1.47 mₑ along a, 17.0 at 16° from c and 78 at 16° from the normal to the ac plane, with a harmonic mean of 3.98. Their density-of-states mass, with all bands and valleys, is 5.66 mₑ. At the edge's own wavevector, the next band lies 0.14 eV lower. Among the states within 0.1 eV of the edge, that vertical distance falls to about 0.04 eV.", "The remaining notes are on the crystal's structure and ground state.", "Its volume ends 8% smaller than in the measured structure from which it began. The calculation leaves out thermal and zero-point expansion.", "In our tests on crystals of molecules, so narrow a gap in r²SCAN+rVV10 was typically 25 to 40% narrower than HSE06's, which may itself be too narrow."], "on_the_method": {"known_error": "We have no test on crystals of molecules or on bands as narrow as its holes', whose masses depend strongly on the functional, and whose real carriers often hop as small polarons."}}, "run_times": {"this_property": ["r²SCAN+rVV10 single point with band energies, 6 runs (40 atoms, 24 k-points): from 6 s (bands at 1 k-point) to 38 s (bands at 320 k-points) on 16 vCPUs (AMD EPYC), summing to 2.3 min.", "BoltzTraP2, band interpolation and Boltzmann transport (40 atoms, 4 bands, 582 irreducible k-points): 5 s on 4 vCPUs (Intel Xeon).", "Together these used 37 vCPU-minutes."]}}